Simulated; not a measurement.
{"formula": "C16H12BrMnN2O3S", "space_group": "P-1", "property": "band gap", "method": {"name": "HSE06, without phonons or spin–orbit coupling, but for the values that name the coupling", "program": "dft", "known_error": ""}, "notes": ["Coordinates of k are in the reciprocal axes of the conventional cell."], "values": {"band_gap_eV": 2.36, "gap_type": "direct", "valence_top_at": "zone-boundary point k = (0, 0.5, −0.5)", "conduction_bottom_at": "zone-boundary point k = (0, 0.5, −0.5)", "least_direct_gap_eV": 2.36, "band_gap_with_spin_orbit_eV": 2.36}, "structure": {"cell": {"a": 7.425, "b": 9.078, "c": 12.777, "alpha": 95.83, "beta": 91.49, "gamma": 104.46}, "sites": [["N", "2i", 0.0466, 0.3956, 0.2768], ["N", "2i", 0.1917, 0.2597, 0.4126], ["H", "2i", 0.0926, 0.7657, 0.0507], ["H", "2i", 0.1134, 0.5992, 0.3774], ["H", "2i", 0.2409, 0.3186, 0.9983], ["H", "2i", 0.2713, 0.0698, 0.4543], ["H", "2i", 0.2701, 0.6043, 0.558], ["H", "2i", 0.2966, 0.6804, 0.7998], ["H", "2i", 0.3604, 0.9029, 0.1468], ["H", "2i", 0.4234, 0.1948, 0.6242], ["H", "2i", 0.3966, 0.778, 0.036], ["H", "2i", 0.4201, 0.4669, 0.6815], ["H", "2i", 0.4394, 0.5455, 0.9258], ["H", "2i", 0.4322, 0.1595, 0.8582], ["Mn", "2i", 0.05, 0.1709, 0.2717], ["C", "2i", 0.0079, 0.6692, 0.0846], ["C", "2i", 0.0259, 0.5305, 0.8017], ["C", "2i", 0.0472, 0.9794, 0.2958], ["C", "2i", 0.0887, 0.8975, 0.8482], ["C", "2i", 0.089, 0.5945, 0.1557], ["C", "2i", 0.1144, 0.4791, 0.3637], ["C", "2i", 0.1812, 0.3795, 0.9436], ["C", "2i", 0.1945, 0.4082, 0.442], ["C", "2i", 0.2133, 0.5826, 0.8334], ["C", "2i", 0.2526, 0.1908, 0.1992], ["C", "2i", 0.2738, 0.1881, 0.4783], ["C", "2i", 0.273, 0.4858, 0.5382], ["C", "2i", 0.2921, 0.5065, 0.9038], ["C", "2i", 0.3588, 0.2594, 0.5749], ["C", "2i", 0.3566, 0.4097, 0.6061], ["C", "2i", 0.4189, 0.8074, 0.121], ["O", "2i", 0.0453, 0.8587, 0.3165], ["O", "2i", 0.1749, 0.9473, 0.9258], ["O", "2i", 0.3793, 0.1975, 0.1475], ["S", "2i", 0.3283, 0.6457, 0.1913], ["Br", "2i", 0.2535, 0.8727, 0.6323]], "relaxed_in": "r²SCAN+rVV10", "starting_structure": "a measured one from the Crystallography Open Database"}, "ground_state": {"method": "r²SCAN+rVV10", "program": "dft", "energy_above_hull_meV_per_atom": 277, "band_gap_eV": 1.55, "magnetic_order": "none"}, "notes_on_the_results": {"notes": ["Spin–orbit coupling doesn't change the gap in r²SCAN on this structure, and so is taken not to change HSE06's.", "The remaining notes are on the crystal's structure and ground state.", "Its volume ends 8% smaller and its cell's c ends 6% shorter than in the measured structure from which it began. The calculation leaves out thermal and zero-point expansion."]}, "run_times": {"this_property": ["HSE06 single point with band energies (72 atoms, 12 k-points, bands at 6 k-points): 47 s on 32 vCPUs (Intel Xeon).", "r²SCAN single point, 2 runs (72 atoms): 7 s (12 k-points) and 29 s (60 k-points) on 16 vCPUs (AMD EPYC).", "r²SCAN single point with band energies, 2 runs (72 atoms, 12 k-points): 23 s (bands at 24 k-points) and 36 s (bands at 69 k-points) on 16 vCPUs.", "r²SCAN+SOC single point with band energies (72 atoms, 12 k-points, with a search for the band edges over many further k-points): 23 s on 16 vCPUs (AMD EPYC).", "Together these used 57 vCPU-minutes.", "Of these, the runs added for a study of the band edges with spin–orbit coupling (methods run: r²SCAN, r²SCAN+SOC) used 31 vCPU-minutes.", "A calculation may also rest on runs that weren't added for it."]}}